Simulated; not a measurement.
{"formula": "BaGaBi", "space_group": "P6_3mc", "property": "plasma frequency and Fermi velocity", "method": {"name": "r²SCAN+rVV10", "program": "The DFT code and BoltzTraP2 26.3.1", "known_error": "In our tests on 28 metals, its plasma frequencies missed the measured ones by 13% in the median and were mostly too high, most of all in the magnets Fe and FeSn, at 1.7 and 2.6 times the measured."}, "notes": ["BoltzTraP2 interpolated the bands from 560 irreducible k-points. The sums over the Fermi surface are at 300 K, without spin–orbit coupling. The plasma frequency is Drude's, unscreened. All electrons are taken to have one mean free path λ, which isn't calculated. Correlations that make electrons heavier are left out."], "caution": "Some of these results are doubtful; see the notes after them.", "values": {"plasma_frequency_eV": 1.3, "rms_fermi_velocity_1e5_m_per_s": 5.32, "resistivity_times_mean_free_path_1e-16_ohm_m2": 157, "lowest_plasma_frequency_eV": 0.96, "highest_plasma_frequency_eV": 1.44, "resistivity_times_mean_free_path_along_best_axis_1e-16_ohm_m2": 129, "resistivity_times_mean_free_path_along_worst_axis_1e-16_ohm_m2": 281}, "structure": {"cell": {"a": 4.653, "c": 10.768}, "sites": [["Ba", "2a", 0, 0, 0], ["Ga", "2b", "1/3", "2/3", 0.1782], ["Bi", "2b", "1/3", "2/3", 0.7771]], "relaxed_in": "r²SCAN+rVV10", "starting_structure": "a calculated one from the Alexandria database"}, "ground_state": {"method": "r²SCAN+rVV10", "program": "dft", "energy_above_hull_meV_per_atom": 103, "magnetic_order": "none"}, "notes_on_the_results": {"notes": ["The plasma frequency is 1.44 eV in the ab plane and 0.96 along c, with a root mean square of 1.30. On their own k-mesh, these sums have 0.077 states per eV and atom at the Fermi level.", "The resistivity times λ is 129 × 10⁻¹⁶ Ω m² in the ab plane and 281 along c, with a harmonic mean of 157.", "In this method it has few carriers, whose number rests on a slight overlap of the bands, so these figures are only rough."]}, "run_times": {"this_property": ["r²SCAN+rVV10 single point with band energies, 2 runs (6 atoms, 324 k-points): 35 s (bands at 42 k-points) and 52 s (bands at 96 k-points) on 4 vCPUs (Intel Xeon).", "r²SCAN+rVV10 single point with band energies, 5 runs (6 atoms, 324 k-points): from 14 s to 23 s (both of those: bands at 320 k-points) on 16 vCPUs, summing to 95 s.", "BoltzTraP2, band interpolation and Boltzmann transport, 4 runs (6 atoms, 3 bands): from 2 s (42 irreducible k-points) to 3 s (560 irreducible k-points) on 4 vCPUs (AMD EPYC), summing to 9 s.", "Together these used 32 vCPU-minutes."]}}